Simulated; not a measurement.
{"reaction": "SiMe3(NHSiMe3) + H2O → SiMe3(OH) + SiMe3(NH2)", "what": "Exchange of NHSiMe3 in hexamethyldisilazane (HMDS) with H2O, in the gas", "ligands": {"Me": "methyl", "NHSiMe3": "trimethylsilylamido", "OH": "hydroxo"}, "about": "Each species is calculated as one uncharged molecule in vacuum, in its lowest form found, whatever its form in a real solid, liquid or vapour. Molecules are chosen to fill series, and some have never been made.", "series": ["Exchange of X in SiMe3X with H2O, in the gas", "Exchange of NHSiMe3 in SiMe3(NHSiMe3) with a co-reactant, in the gas"], "method": {"program": "The DFT code, in Gaussian basis sets, with all electrons and scalar relativity (X2C).", "structures": "Shapes, conformers and spins were searched with the learned potential OrbMol-v2. The lowest few of each spin were then relaxed in PBE0-D3(BJ), which also gave the harmonic vibrations. That used x2c-TZVPPall on C and H, and the energies' basis on other atoms.", "energies": "Single points on those structures, each with a search for lower electronic states, in x2c-TZVPPall (quadruple zeta from K on) with added diffuse functions, and with no counterpoise correction. Open shells are unrestricted, and so is a singlet where that lowers it. Each species has the spin that is lowest in ωB97M-V, which is the main method. ωB97M(2) is a double hybrid.", "CCSD(T)": "On restricted Hartree–Fock orbitals, in x2c-TZVPPall, plus MP2's change on going to x2c-QZVPPall with added diffuse functions. Hf to Hg instead have cc-pwCVTZ-PP and cc-pwCVQZ-PP, with core potentials. The valence is correlated, with any shells just under it, and the rest is frozen. It isn't extrapolated to a complete basis.", "thermal_terms": "An ideal gas at 1 bar, of rigid rotors with PBE0-D3(BJ)'s unscaled harmonic vibrations. The entropy of modes under about 100 cm⁻¹ is damped by Grimme's formula. Only one conformer counts, so entropies and free energies of floppy molecules are rough. All the methods share these terms, and the spin–orbit shift.", "charges_and_bond_orders": "Intrinsic charges and spin populations come from the DFT code's own form of intrinsic atomic orbitals, and bond orders are Wiberg–Mayer indices in similar orbitals.", "spin_orbit_coupling": "Only degenerate radicals' first-order lowering is counted, from their PBE0 orbitals, or for a free atom from the DFT code's built-in PBE atom."}, "check_against_measurements": "This reaction counts as unchecked, as the check had too few cases like it. On 30 measured exchange enthalpies (nearly all the mean, per ligand, of replacing all of a centre's halides, methyls or hydrides with HF or water), ωB97M-V is off by a mean of 5 kJ/mol (11%), and passes the marks that were set beforehand.", "check_of_the_search": "Of 139 random reactions that were searched again, with 2.5 times the effort and other random starts, 0 of 263 species and 2 of 32 saddles came out over 4 kJ/mol lower. The largest fall in a barrier was 41 kJ/mol (13%). The reaction enthalpies moved by a mean of 0.1 kJ/mol (0.04%). That leaves out 1 whose repeat hadn't ended.", "products_less_reactants": {"enthalpy_at_298_K_kJ_per_mol": {"ωB97M-V": -29.4, "PBE0-D3(BJ)": -25.5, "r²SCAN-D4": -33.0, "ωB97M(2)": -29.4, "CCSD(T)": -27.5}, "agreement": "The 5 values agree on its sign. They span 8 kJ/mol, or 26% of ωB97M-V's.", "its_parts_kJ_per_mol": {"ωB97M-V electronic energy": -29.4, "spin–orbit shift": 0.0, "PBE0-D3(BJ) zero-point energy": 3.6, "heating to 298 K": -3.5}, "PBE0-D3(BJ)_entropy_at_298_K_J_per_mol_K": 37, "ωB97M-V_Gibbs_energy_at_1_bar_kJ_per_mol": {"298 K": -40, "500 K": -50, "700 K": -60}, "D3(BJ)_dispersion's_part_of_PBE0's_value_kJ_per_mol": 14.1}, "barrier": {"path": "One step, in the reactant's spin, in which one molecule of the co-reactant binds to the centre, and passes a hydrogen to the leaving ligand's donor atom. No other mechanism was searched, and one may be faster. Any complex of the two reactants isn't calculated here. Where a Lewis acid meets a base such as NH3 or H2O, the barrier from their complex can be higher by 100 kJ/mol or more.", "search": "It's the lowest found in 24 tries with the learned potential OrbMol-v2, refined in PBE0-D3(BJ). Only the potential's own saddle, which lies close by, was followed downhill to both sides.", "check_against_measurements": "This kind of step is unchecked, as the check had no such case. A check on 9 measured activation energies (of β-hydride elimination from alkyls of B, Al and Ga, and of the decay of SiH4, Si2H6 and GeH4) missed its marks, as only 5 gave a saddle in PBE0. With ωB97M-V added for such saddles, 9 of the same cases give one, and ωB97M-V is off by a mean of 10 kJ/mol (6.3%), and most on Si2H6, whose saddle lies under its products. Its changes between like molecules are 83% off, and too few are clear for a verdict.", "from_the_separate_reactants_to_the_saddle_without_tunnelling": {"enthalpy_at_298_K_kJ_per_mol": {"ωB97M-V": 109.8, "PBE0-D3(BJ)": 104.1, "r²SCAN-D4": 99.5, "ωB97M(2)": 113.5, "CCSD(T)": 115.8}, "agreement": "The 5 values agree on its sign. They span 16 kJ/mol, or 15% of ωB97M-V's.", "its_parts_kJ_per_mol": {"ωB97M-V electronic energy": 113.2, "spin–orbit shift": 0.0, "PBE0-D3(BJ) zero-point energy": 3.7, "heating to 298 K": -7.1}, "PBE0-D3(BJ)_entropy_at_298_K_J_per_mol_K": -165, "ωB97M-V_Gibbs_energy_at_1_bar_kJ_per_mol": {"298 K": 159, "500 K": 193, "700 K": 227}, "D3(BJ)_dispersion's_part_of_PBE0's_value_kJ_per_mol": -12.5}, "saddle_in_PBE0-D3(BJ)": {"imaginary_wavenumber_cm⁻¹": 714, "breaking": [{"bond": "O–H", "length_Å": 1.352, "order": 0.29}, {"bond": "Si–N", "length_Å": 1.898, "order": 0.6}], "forming": [{"bond": "N–H", "length_Å": 1.155, "order": 0.56}, {"bond": "Si–O", "length_Å": 2.104, "order": 0.3}], "moving_hydrogen's_intrinsic_charge_e": 0.34, "centre's_intrinsic_charge_e": 1.3, "atoms_Å": "Si 0.000 0.000 0.000; C 1.677 0.195 -0.811; H 2.097 -0.805 -0.957; H 2.371 0.723 -0.152; H 1.630 0.705 -1.769; C 0.506 -0.843 1.647; H -0.362 -1.046 2.285; H 0.974 -1.811 1.441; H 1.216 -0.258 2.236; C -1.208 -1.307 -0.621; H -2.232 -1.038 -0.342; H -0.998 -2.285 -0.182; H -1.182 -1.395 -1.708; C 0.935 3.746 -0.171; Si 0.205 2.983 1.358; C -1.038 4.121 2.163; C 1.529 2.520 2.587; N -0.718 1.546 0.833; H 0.162 3.945 -0.914; H 1.669 3.086 -0.634; H 1.431 4.687 0.080; H -0.556 5.045 2.494; H -1.496 3.659 3.041; H -1.834 4.391 1.467; H 1.114 2.001 3.453; H 2.027 3.425 2.946; H 2.287 1.877 2.139; H -1.398 1.264 1.531; O -0.839 1.262 -1.460; H -1.152 1.711 -0.225; H -1.511 0.866 -2.013"}}, "rates": {"method": "Transition-state theory for this one path, with no tunnelling or recrossing, for a free precursor molecule in 100 Pa of the co-reactant. It's capped where the step or its reverse would outrun the collisions of hard spheres 5 Å across. Where the two bind by over about 90 kJ/mol, most of the precursor can be held as their complex, and reacts more slowly than this. It's the forward rate alone, in the high-pressure limit, so a small molecule at a reactor's pressure can be far slower, and a surface far faster. The rates aren't checked against measurements, and an error of 10 kJ/mol changes one 8-fold at 300 °C. The methods share their entropies, whose error can be tenfold too, and isn't in the spread.", "200 °C": {"log10_of_the_rate_per_s": {"ωB97M-V": -10.8, "PBE0-D3(BJ)": -10.2, "r²SCAN-D4": -9.7, "ωB97M(2)": -11.2, "CCSD(T)": -11.5}, "spread_across_methods_in_powers_of_ten": 1.8, "in_ωB97M-V": {"set_by": "the saddle", "ΔH_kJ_per_mol": 109, "log10_of_the_prefactor_of_exp(−ΔH/RT)_per_s": 1.2}}, "300 °C": {"log10_of_the_rate_per_s": {"ωB97M-V": -8.6, "PBE0-D3(BJ)": -8.1, "r²SCAN-D4": -7.7, "ωB97M(2)": -9.0, "CCSD(T)": -9.2}, "spread_across_methods_in_powers_of_ten": 1.5, "in_ωB97M-V": {"set_by": "the saddle", "ΔH_kJ_per_mol": 109, "log10_of_the_prefactor_of_exp(−ΔH/RT)_per_s": 1.3}}, "400 °C": {"log10_of_the_rate_per_s": {"ωB97M-V": -7.1, "PBE0-D3(BJ)": -6.7, "r²SCAN-D4": -6.3, "ωB97M(2)": -7.4, "CCSD(T)": -7.6}, "spread_across_methods_in_powers_of_ten": 1.3, "in_ωB97M-V": {"set_by": "the saddle", "ΔH_kJ_per_mol": 110, "log10_of_the_prefactor_of_exp(−ΔH/RT)_per_s": 1.4}}}, "species": [{"species": "SiMe3(NHSiMe3)", "name": "hexamethyldisilazane (HMDS)", "formula": "C6H19NSi2", "spin": "singlet", "starts_relaxed": {"by the learned potential": 32, "by DFT, until clearly higher": 2}, "in_PBE0-D3(BJ)": {"bonds_to_the_centre": [{"ligand": "Me", "count": 3, "distances_Å": {"Si–C": 1.874}, "bond_order": 0.85, "relaxed_force_constant_N_per_m": 280, "ligand's_intrinsic_charge_e": -0.32}, {"ligand": "NHSiMe3", "count": 1, "distances_Å": {"Si–N": 1.733}, "bond_order": 0.86, "relaxed_force_constant_N_per_m": 394, "ligand's_intrinsic_charge_e": -0.37}], "angles_degrees": {"C–Si–C": [108, 109, 110], "C–Si–N": [108, 110, 112]}, "centre's_charge_e": {"intrinsic": 1.3, "Bader": 2.94}, "dipole_moment_D": 0.47, "highest_filled_level_eV": -6.8, "orbital_gap_eV": 6.47, "zero_point_energy_kJ_per_mol": 624.8, "entropy_at_298_K_J_per_mol_K": 520, "strongest_harmonic_infrared_bands_[cm⁻¹,km/mol]": [[857, 183], [867, 127], [947, 331], [1181, 253], [1273, 225]], "atoms_Å": "Si 0.000 0.000 0.000; C 0.710 0.277 -1.712; H 1.127 -0.645 -2.123; H 1.507 1.024 -1.689; H -0.061 0.635 -2.398; C 1.370 -0.615 1.118; H 0.992 -0.833 2.119; H 1.813 -1.529 0.716; H 2.173 0.120 1.216; C -1.372 -1.268 -0.102; H -1.780 -1.488 0.887; H -1.008 -2.204 -0.532; H -2.190 -0.913 -0.734; C 1.619 3.297 0.466; Si 0.067 2.828 1.403; C -1.168 4.233 1.353; C 0.532 2.477 3.183; N -0.678 1.454 0.655; H 1.390 3.550 -0.571; H 2.348 2.483 0.459; H 2.101 4.161 0.929; H -0.763 5.126 1.835; H -2.089 3.967 1.878; H -1.428 4.495 0.325; H -0.349 2.202 3.768; H 0.990 3.351 3.654; H 1.244 1.651 3.247; H -1.682 1.515 0.580"}}, {"species": "H2O", "name": "water", "formula": "H2O", "smiles": "O", "spin": "singlet"}, {"species": "SiMe3(OH)", "name": "hydroxytrimethylsilane", "formula": "C3H10OSi", "spin": "singlet", "starts_relaxed": {"by the learned potential": 24, "by DFT, until clearly higher": 1}, "in_PBE0-D3(BJ)": {"bonds_to_the_centre": [{"ligand": "Me", "count": 3, "distances_Å": {"Si–C": 1.87}, "bond_order": 0.85, "relaxed_force_constant_N_per_m": 286, "ligand's_intrinsic_charge_e": -0.32}, {"ligand": "OH", "count": 1, "distances_Å": {"Si–O": 1.661}, "bond_order": 0.79, "relaxed_force_constant_N_per_m": 433, "ligand's_intrinsic_charge_e": -0.47}], "angles_degrees": {"C–Si–C": [109, 111], "C–Si–O": [105, 110]}, "centre's_charge_e": {"intrinsic": 1.41, "Bader": 2.97}, "dipole_moment_D": 1.3, "highest_filled_level_eV": -7.99, "orbital_gap_eV": 7.66, "zero_point_energy_kJ_per_mol": 326.9, "entropy_at_298_K_J_per_mol_K": 370, "strongest_harmonic_infrared_bands_[cm⁻¹,km/mol]": [[743, 62], [858, 114], [888, 249], [929, 90], [1275, 119]], "atoms_Å": "Si 0.000 0.000 0.000; C 1.639 -0.864 0.254; H 2.250 -0.335 0.989; H 1.491 -1.885 0.611; H 2.212 -0.913 -0.675; C -0.991 0.028 1.575; H -0.461 0.569 2.361; H -1.182 -0.986 1.931; H -1.954 0.517 1.418; C 0.304 1.733 -0.632; H -0.638 2.258 -0.802; H 0.889 2.314 0.086; H 0.858 1.723 -1.574; O -0.938 -0.849 -1.076; H -0.595 -0.974 -1.959"}}, {"species": "SiMe3(NH2)", "name": "aminotrimethylsilane", "formula": "C3H11NSi", "smiles": "C[Si](C)(C)N", "spin": "singlet"}], "run_times": ["search over shapes, conformers and spins, with the learned potential OrbMol-v2, 4 runs (3 to 28 atoms): 13 to 98 s each on 4 vCPUs (AMD EPYC).", "PBE0-D3(BJ) relaxations and vibrations, in the DFT code (28 atoms): 66 s on 16 vCPUs (AMD EPYC).", "single points in four functionals, with PBE0's charges and bond orders, in the DFT code, 2 runs (28 to 31 atoms): 66 to 77 s each on 16 vCPUs (AMD EPYC).", "PBE0-D3(BJ) relaxations and vibrations, in the DFT code, 3 runs (3 to 16 atoms): 7 to 46 s each on 4 vCPUs (AMD EPYC).", "single points in four functionals, with PBE0's charges and bond orders, in the DFT code, 3 runs (3 to 16 atoms): 13 to 68 s each on 4 vCPUs (AMD EPYC).", "CCSD(T) in a triple-zeta basis, and MP2 in a quadruple-zeta one, in the DFT code, 2 runs (28 to 31 atoms): 27 to 38 s each on one H200.", "CCSD(T) in a triple-zeta basis, and MP2 in a quadruple-zeta one, in the DFT code (3 atoms): 3 s on 4 vCPUs (AMD EPYC).", "CCSD(T) in a triple-zeta basis, and MP2 in a quadruple-zeta one, in the DFT code, 2 runs (15 to 16 atoms): 29 to 36 s each on 16 vCPUs (AMD EPYC).", "search for the saddle point, with the learned potential OrbMol-v2 (31 atoms): 666 s on 4 vCPUs (AMD EPYC).", "PBE0-D3(BJ) saddle search and vibrations, in the DFT code (31 atoms): 86 s on 16 vCPUs (AMD EPYC)."]}